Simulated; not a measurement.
{"material": "amorphous Al₀.₇Si₀.₃O₀.₆₆N₀.₆₆ on GaN", "family": "amorphous insulators on GaN and silicon carbide", "design": {"channel": "GaN", "host": "Al", "guest": "Si", "share": 0.3, "nitrogen": 0.5}, "what": "one periodic stack of amorphous Al₀.₇Si₀.₃O₀.₆₆N₀.₆₆ and GaN(0001), with two interfaces", "formula": "Al42Ga120H18N164O42Si18", "method": "Quenched from the melt with the learned potential PET-MAD, and partly relaxed in r²SCAN with the channel's inner planes held. The barriers use this stack's line-up, HSE06 edges for the channel, and dielectric-dependent PBE0 edges for the vibrating glass. The channel is two mirrored halves, whose backs are capped with hydrogen and face each other across a gap.", "check_against_measurements": {"summary": "Barriers for holes were compared with 18 photoemission values from three groups, mostly of simple oxides on GaN. A change of insulator within one group's values was 0.63 eV off, against 1.03 eV for predicting no change, but among the metal oxides alone it was hardly better than predicting no change. Barriers for electrons failed the same check (1.6 eV off, no better than no change), and oxynitrides, the interface's own dipole and the other properties are unchecked.", "properties": {"barrier for holes": {"bar": "missed, with an error in a change of 0.63 eV, where 0.5 was allowed and predicting no change gives 1.03", "least_change_taken_as_resolved": "0.65 eV"}}, "failed": {"barrier for electrons": "an error in a change of 1.63 eV, against a bar of 0.50 and 1.60 for predicting no change"}}, "known_limit": "Against 12 measured cases on GaN and SiC, ten of this method's conduction edges were within about 0.8 eV, as often high as low. MgO's was about 3 eV too low, and that of an oxide of Al and Ti 1.5 eV too high. So a change in the barrier for electrons between insulators was no better than predicting none.", "caveats": ["By our own rule, a cell is partly crystallised if its cations' strongest Bragg peak is over half a perfect crystal's. Glassy ones have 0.15 to 0.4 of it, and some lie between.", "The hybrid's gaps of these glasses can miss those of real films by about 2 eV either way. Silica's is 9.9 eV against a measured 8.9 (Afanas'ev and Stesmans, 2000), and MgO's barriers on GaN are 2.3 eV for holes and 0.1 for electrons, against a measured 1.2 and 2.8 (Supardan and colleagues, 2019)."], "against_photoemission": "This very pair wasn't compared. In the check's Al₂O₃ on GaN, the insulator's conduction edge over the channel's valence edge is 0.13 eV above the median of 3 series of measurements (whose values span 0.8 eV), and the barrier for holes is within 0.1 eV of the median of 2 series of measurements (whose values span 0.8 eV). Nitrogen moves the valence edge, and this design may miss by another amount.", "quench_ps": 13.8, "partly_crystallised": false, "strongest_bragg_peak_of_the_cations": 0.226, "barriers_ev": {"electrons": 2.263, "holes": -0.045}, "r2scan_gap_at_one_k_point_ev": 1.027, "largest_force_left_ev_angstrom": 0.05, "structure_from_learned_potential": {"lattice_angstrom": [[9.567, 5.524, 0.0], [-9.567, 5.524, 0.0], [0.0, 0.0, 46.806]], "sites_fractional": [["Ga", 0.0026, 0.5091, 0.5979], ["Ga", 0.1708, 0.8356, 0.5983], ["Ga", 0.002, 0.0015, 0.5923], ["Ga", 0.1682, 0.3407, 0.5971], ["Ga", 0.3387, 0.6757, 0.6012], ["Ga", 0.3357, 0.1625, 0.6011], ["Ga", 0.5057, 0.5008, 0.5968], ["Ga", 0.668, 0.833, 0.5984], ["Ga", 0.51, 0.9994, 0.6022], ["Ga", 0.6666, 0.333, 0.5972], ["Ga", 0.8344, 0.6671, 0.6006], ["Ga", 0.838, 0.1735, 0.6034], ["N", 0.1736, 0.6716, 0.5848], ["N", 0.3409, 0.0002, 0.5863], ["N", 0.1702, 0.1704, 0.5865], ["N", 0.3378, 0.507, 0.5856], ["N", 0.5033, 0.8343, 0.5853], ["N", 0.4976, 0.3286, 0.5848], ["N", 0.673, 0.6695, 0.5845], ["N", 0.8361, 0.0065, 0.5874], ["N", 0.6732, 0.1685, 0.5861], ["N", 0.8319, 0.5017, 0.585], ["N", 0.0015, 0.8345, 0.585], ["N", 0.9983, 0.3358, 0.5858], ["Ga", 0.1686, 0.6673, 0.5436], ["Ga", 0.3355, 0.0002, 0.5445], ["Ga", 0.1695, 0.1689, 0.5433], ["Ga", 0.3344, 0.5025, 0.5439], ["Ga", 0.4995, 0.8334, 0.544], ["Ga", 0.4994, 0.3322, 0.5435], ["Ga", 0.668, 0.6669, 0.5434], ["Ga", 0.8318, 0.0016, 0.5437], ["Ga", 0.6671, 0.1661, 0.5445], ["Ga", 0.8328, 0.5002, 0.5436], ["Ga", 0.9998, 0.8313, 0.543], ["Ga", 0.9981, 0.333, 0.5441], ["N", 0.0, 0.5, 0.5303], ["N", 0.1667, 0.8333, 0.5303], ["N", 0.0, 0.0, 0.5303], ["N", 0.1667, 0.3333, 0.5303], ["N", 0.3333, 0.6667, 0.5303], ["N", 0.3333, 0.1667, 0.5303], ["N", 0.5, 0.5, 0.5303], ["N", 0.6667, 0.8333, 0.5303], ["N", 0.5, 0.0, 0.5303], ["N", 0.6667, 0.3333, 0.5303], ["N", 0.8333, 0.6667, 0.5303], ["N", 0.8333, 0.1667, 0.5303], ["Ga", 0.0, 0.5, 0.4885], ["Ga", 0.1667, 0.8333, 0.4885], ["Ga", 0.0, 0.0, 0.4885], ["Ga", 0.1667, 0.3333, 0.4885], ["Ga", 0.3333, 0.6667, 0.4885], ["Ga", 0.3333, 0.1667, 0.4885], ["Ga", 0.5, 0.5, 0.4885], ["Ga", 0.6667, 0.8333, 0.4885], ["Ga", 0.5, 0.0, 0.4885], ["Ga", 0.6667, 0.3333, 0.4885], ["Ga", 0.8333, 0.6667, 0.4885], ["Ga", 0.8333, 0.1667, 0.4885], ["N", 0.1667, 0.6667, 0.4748], ["N", 0.3333, 1.0, 0.4748], ["N", 0.1667, 0.1667, 0.4748], ["N", 0.3333, 0.5, 0.4748], ["N", 0.5, 0.8333, 0.4748], ["N", 0.5, 0.3333, 0.4748], ["N", 0.6667, 0.6667, 0.4748], ["N", 0.8333, 1.0, 0.4748], ["N", 0.6667, 0.1667, 0.4748], ["N", 0.8333, 0.5, 0.4748], ["N", 0.0, 0.8333, 0.4748], ["N", 1.0, 0.3333, 0.4748], ["Ga", 0.1667, 0.6667, 0.433], ["Ga", 0.3333, 1.0, 0.433], ["Ga", 0.1667, 0.1667, 0.433], ["Ga", 0.3333, 0.5, 0.433], ["Ga", 0.5, 0.8333, 0.433], ["Ga", 0.5, 0.3333, 0.433], ["Ga", 0.6667, 0.6667, 0.433], ["Ga", 0.8333, 1.0, 0.433], ["Ga", 0.6667, 0.1667, 0.433], ["Ga", 0.8333, 0.5, 0.433], ["Ga", 0.0, 0.8333, 0.433], ["Ga", 1.0, 0.3333, 0.433], ["N", 0.0, 0.5, 0.4193], ["N", 0.1667, 0.8333, 0.4193], ["N", 0.0, 0.0, 0.4193], ["N", 0.1667, 0.3333, 0.4193], ["N", 0.3333, 0.6667, 0.4193], ["N", 0.3333, 0.1667, 0.4193], ["N", 0.5, 0.5, 0.4193], ["N", 0.6667, 0.8333, 0.4193], ["N", 0.5, 0.0, 0.4193], ["N", 0.6667, 0.3333, 0.4193], ["N", 0.8333, 0.6667, 0.4193], ["N", 0.8333, 0.1667, 0.4193], ["Ga", 0.0, 0.5, 0.3775], ["Ga", 0.1667, 0.8333, 0.3775], ["Ga", 0.0, 0.0, 0.3775], ["Ga", 0.1667, 0.3333, 0.3775], ["Ga", 0.3333, 0.6667, 0.3775], ["Ga", 0.3333, 0.1667, 0.3775], ["Ga", 0.5, 0.5, 0.3775], ["Ga", 0.6667, 0.8333, 0.3775], ["Ga", 0.5, 0.0, 0.3775], ["Ga", 0.6667, 0.3333, 0.3775], ["Ga", 0.8333, 0.6667, 0.3775], ["Ga", 0.8333, 0.1667, 0.3775], ["N", 0.1667, 0.6667, 0.3638], ["N", 0.3333, 1.0, 0.3638], ["N", 0.1667, 0.1667, 0.3638], ["N", 0.3333, 0.5, 0.3638], ["N", 0.5, 0.8333, 0.3638], ["N", 0.5, 0.3333, 0.3638], ["N", 0.6667, 0.6667, 0.3638], ["N", 0.8333, 1.0, 0.3638], ["N", 0.6667, 0.1667, 0.3638], ["N", 0.8333, 0.5, 0.3638], ["N", 0.0, 0.8333, 0.3638], ["N", 1.0, 0.3333, 0.3638], ["H", 0.3333, 1.0, 0.342], ["H", 0.1667, 0.1667, 0.342], ["H", 0.3333, 0.5, 0.342], ["H", 0.5, 0.8333, 0.342], ["H", 0.6667, 0.6667, 0.342], ["H", 0.6667, 0.1667, 0.342], ["H", 0.8333, 0.5, 0.342], ["H", 0.0, 0.8333, 0.342], ["H", 1.0, 0.3333, 0.342], ["Ga", 0.9925, 0.4987, 0.9997], ["Ga", 0.1683, 0.8319, 0.0062], ["Ga", 0.9938, 0.9949, 0.9974], ["Ga", 0.1607, 0.3371, 0.001], ["Ga", 0.3492, 0.6737, 0.9952], ["Ga", 0.3264, 0.1579, 0.001], ["Ga", 0.4927, 0.4972, 0.998], ["Ga", 0.6722, 0.8404, 0.9973], ["Ga", 0.5042, 0.9991, 0.0013], ["Ga", 0.659, 0.3269, 0.0012], ["Ga", 0.8252, 0.6602, 0.9973], ["Ga", 0.8359, 0.1697, 0.9999], ["N", 0.1724, 0.6654, 0.0109], ["N", 0.3344, 0.9977, 0.0157], ["N", 0.1613, 0.1654, 0.0117], ["N", 0.3311, 0.5022, 0.0126], ["N", 0.5052, 0.834, 0.0142], ["N", 0.491, 0.3298, 0.0138], ["N", 0.6625, 0.6672, 0.0118], ["N", 0.8357, 0.001, 0.014], ["N", 0.6692, 0.1681, 0.0145], ["N", 0.8252, 0.4983, 0.014], ["N", 0.9972, 0.8287, 0.0121], ["N", 0.9989, 0.3374, 0.0153], ["Ga", 0.1683, 0.6645, 0.0549], ["Ga", 0.3352, 0.001, 0.057], ["Ga", 0.1653, 0.1664, 0.0548], ["Ga", 0.3338, 0.5013, 0.0547], ["Ga", 0.5013, 0.8327, 0.0552], ["Ga", 0.4989, 0.3338, 0.0555], ["Ga", 0.6659, 0.6672, 0.0541], ["Ga", 0.8331, 0.9998, 0.0551], ["Ga", 0.6678, 0.1671, 0.0558], ["Ga", 0.832, 0.4999, 0.0553], ["Ga", 0.9977, 0.8327, 0.0554], ["Ga", 0.9993, 0.3334, 0.056], ["N", 0.0, 0.5, 0.0692], ["N", 0.1667, 0.8333, 0.0692], ["N", 0.0, 0.0, 0.0692], ["N", 0.1667, 0.3333, 0.0692], ["N", 0.3333, 0.6667, 0.0692], ["N", 0.3333, 0.1667, 0.0692], ["N", 0.5, 0.5, 0.0692], ["N", 0.6667, 0.8333, 0.0692], ["N", 0.5, 0.0, 0.0692], ["N", 0.6667, 0.3333, 0.0692], ["N", 0.8333, 0.6667, 0.0692], ["N", 0.8333, 0.1667, 0.0692], ["Ga", 0.0, 0.5, 0.111], ["Ga", 0.1667, 0.8333, 0.111], ["Ga", 0.0, 0.0, 0.111], ["Ga", 0.1667, 0.3333, 0.111], ["Ga", 0.3333, 0.6667, 0.111], ["Ga", 0.3333, 0.1667, 0.111], ["Ga", 0.5, 0.5, 0.111], ["Ga", 0.6667, 0.8333, 0.111], ["Ga", 0.5, 0.0, 0.111], ["Ga", 0.6667, 0.3333, 0.111], ["Ga", 0.8333, 0.6667, 0.111], ["Ga", 0.8333, 0.1667, 0.111], ["N", 0.1667, 0.6667, 0.1247], ["N", 0.3333, 1.0, 0.1247], ["N", 0.1667, 0.1667, 0.1247], ["N", 0.3333, 0.5, 0.1247], ["N", 0.5, 0.8333, 0.1247], ["N", 0.5, 0.3333, 0.1247], ["N", 0.6667, 0.6667, 0.1247], ["N", 0.8333, 1.0, 0.1247], ["N", 0.6667, 0.1667, 0.1247], ["N", 0.8333, 0.5, 0.1247], ["N", 0.0, 0.8333, 0.1247], ["N", 1.0, 0.3333, 0.1247], ["Ga", 0.1667, 0.6667, 0.1665], ["Ga", 0.3333, 1.0, 0.1665], ["Ga", 0.1667, 0.1667, 0.1665], ["Ga", 0.3333, 0.5, 0.1665], ["Ga", 0.5, 0.8333, 0.1665], ["Ga", 0.5, 0.3333, 0.1665], ["Ga", 0.6667, 0.6667, 0.1665], ["Ga", 0.8333, 1.0, 0.1665], ["Ga", 0.6667, 0.1667, 0.1665], ["Ga", 0.8333, 0.5, 0.1665], ["Ga", 0.0, 0.8333, 0.1665], ["Ga", 1.0, 0.3333, 0.1665], ["N", 0.0, 0.5, 0.1801], ["N", 0.1667, 0.8333, 0.1801], ["N", 0.0, 0.0, 0.1801], ["N", 0.1667, 0.3333, 0.1801], ["N", 0.3333, 0.6667, 0.1801], ["N", 0.3333, 0.1667, 0.1801], ["N", 0.5, 0.5, 0.1801], ["N", 0.6667, 0.8333, 0.1801], ["N", 0.5, 0.0, 0.1801], ["N", 0.6667, 0.3333, 0.1801], ["N", 0.8333, 0.6667, 0.1801], ["N", 0.8333, 0.1667, 0.1801], ["Ga", 0.0, 0.5, 0.222], ["Ga", 0.1667, 0.8333, 0.222], ["Ga", 0.0, 0.0, 0.222], ["Ga", 0.1667, 0.3333, 0.222], ["Ga", 0.3333, 0.6667, 0.222], ["Ga", 0.3333, 0.1667, 0.222], ["Ga", 0.5, 0.5, 0.222], ["Ga", 0.6667, 0.8333, 0.222], ["Ga", 0.5, 0.0, 0.222], ["Ga", 0.6667, 0.3333, 0.222], ["Ga", 0.8333, 0.6667, 0.222], ["Ga", 0.8333, 0.1667, 0.222], ["N", 0.1667, 0.6667, 0.2356], ["N", 0.3333, 1.0, 0.2356], ["N", 0.1667, 0.1667, 0.2356], ["N", 0.3333, 0.5, 0.2356], ["N", 0.5, 0.8333, 0.2356], ["N", 0.5, 0.3333, 0.2356], ["N", 0.6667, 0.6667, 0.2356], ["N", 0.8333, 1.0, 0.2356], ["N", 0.6667, 0.1667, 0.2356], ["N", 0.8333, 0.5, 0.2356], ["N", 0.0, 0.8333, 0.2356], ["N", 1.0, 0.3333, 0.2356], ["H", 0.3333, 1.0, 0.2574], ["H", 0.1667, 0.1667, 0.2574], ["H", 0.3333, 0.5, 0.2574], ["H", 0.5, 0.8333, 0.2574], ["H", 0.6667, 0.6667, 0.2574], ["H", 0.6667, 0.1667, 0.2574], ["H", 0.8333, 0.5, 0.2574], ["H", 0.0, 0.8333, 0.2574], ["H", 1.0, 0.3333, 0.2574], ["N", 0.8961, 0.0713, 0.9084], ["Al", 0.9273, 0.3326, 0.7583], ["Al", 0.0472, 0.7933, 0.8925], ["O", 0.2444, 0.2152, 0.926], ["Al", 0.1516, 0.0406, 0.9394], ["Al", 0.2842, 0.375, 0.9379], ["Al", 0.4862, 0.5179, 0.7061], ["N", 0.0759, 0.5137, 0.7448], ["N", 0.5799, 0.2797, 0.8536], ["O", 0.17, 0.3875, 0.6354], ["N", 0.8823, 0.1859, 0.9608], ["O", 0.0402, 0.6907, 0.92], ["Al", 0.2644, 0.0643, 0.7964], ["O", 0.6726, 0.1593, 0.8221], ["N", 0.273, 0.7953, 0.8086], ["N", 0.0178, 0.543, 0.6374], ["Al", 0.4942, 0.0122, 0.6957], ["N", 0.3223, 0.5051, 0.7255], ["Al", 0.6901, 0.7284, 0.8803], ["O", 0.1557, 0.922, 0.7758], ["O", 0.2496, 0.4589, 0.7813], ["Al", 0.7995, 0.7793, 0.9356], ["Al", 0.6816, 0.8482, 0.7855], ["Al", 0.3478, 0.5093, 0.6479], ["O", 0.3857, 0.3345, 0.763], ["N", 0.5678, 0.5685, 0.8587], ["Al", 0.0232, 0.3933, 0.6521], ["Al", 0.9781, 0.1157, 0.7232], ["Al", 0.3071, 0.1606, 0.8954], ["Si", 0.9923, 0.5982, 0.8407], ["O", 0.1268, 0.2268, 0.7052], ["N", 0.0765, 0.6891, 0.6877], ["O", 0.0577, 0.5086, 0.8258], ["O", 0.0098, 0.057, 0.8542], ["N", 0.793, 0.6295, 0.9569], ["N", 0.5146, 0.7578, 0.812], ["Al", 0.7521, 0.1194, 0.7941], ["O", 0.3321, 0.4215, 0.6794], ["O", 0.2968, 0.0786, 0.9629], ["Si", 0.8042, 0.6092, 0.7285], ["O", 0.9001, 0.2268, 0.7257], ["N", 0.8409, 0.6677, 0.642], ["Al", 0.9787, 0.9857, 0.8903], ["Si", 0.9894, 0.6676, 0.6514], ["N", 0.1455, 0.987, 0.9007], ["N", 0.359, 0.725, 0.7589], ["O", 0.1306, 0.9836, 0.6824], ["N", 0.4353, 0.7137, 0.9572], ["O", 0.5687, 0.2654, 0.7395], ["Al", 0.2425, 0.7494, 0.6616], ["Si", 0.2024, 0.3929, 0.702], ["N", 0.3602, 0.6881, 0.6449], ["O", 0.6294, 0.5308, 0.7339], ["Al", 0.1103, 0.7631, 0.7901], ["Al", 0.0367, 0.8295, 0.7003], ["Al", 0.901, 0.562, 0.9371], ["O", 0.1523, 0.3714, 0.9602], ["Si", 0.4693, 0.6117, 0.9347], ["Si", 0.4148, 0.8077, 0.7911], ["O", 0.6308, 0.2926, 0.6376], ["Si", 0.8692, 0.0438, 0.9444], ["N", 0.7107, 0.8957, 0.9552], ["Si", 0.5132, 0.8134, 0.8492], ["Al", 0.468, 0.126, 0.9479], ["Al", 0.56, 0.3886, 0.7613], ["Al", 0.5548, 0.6184, 0.8216], ["N", 0.5696, 0.0034, 0.6406], ["Al", 0.76, 0.2909, 0.849], ["O", 0.5914, 0.2981, 0.9625], ["N", 0.8689, 0.7935, 0.8952], ["N", 0.5061, 0.4928, 0.6368], ["O", 0.6222, 0.6882, 0.9176], ["Al", 0.5458, 0.8179, 0.6612], ["O", 0.8572, 0.4754, 0.8571], ["O", 0.1742, 0.367, 0.8393], ["N", 0.6822, 0.8734, 0.8598], ["N", 0.85, 0.2226, 0.6468], ["Si", 0.2706, 0.8592, 0.8421], ["O", 0.875, 0.6586, 0.7601], ["N", 0.334, 0.1506, 0.6417], ["Si", 0.8025, 0.6138, 0.7918], ["N", 0.9007, 0.2339, 0.8509], ["N", 0.84, 0.4838, 0.7137], ["O", 0.2922, 0.0211, 0.8337], ["N", 0.3458, 0.5079, 0.9112], ["N", 0.9567, 0.4688, 0.961], ["N", 0.1512, 0.83, 0.6389], ["O", 0.7073, 0.6941, 0.7976], ["Al", 0.5122, 0.8635, 0.7399], ["O", 0.451, 0.1376, 0.7916], ["Al", 0.4848, 0.325, 0.6532], ["O", 0.5366, 0.9045, 0.9119], ["N", 0.9708, 0.2733, 0.7926], ["N", 0.4502, 0.9369, 0.8541], ["Al", 0.8365, 0.0277, 0.8431], ["O", 0.4683, 0.0019, 0.7322], ["O", 0.5449, 0.3789, 0.6883], ["N", 0.3268, 0.2876, 0.8673], ["N", 0.9778, 0.9746, 0.9558], ["N", 0.1147, 0.7501, 0.8586], ["O", 0.9899, 0.0506, 0.7544], ["N", 0.47, 0.4763, 0.9562], ["Al", 0.5267, 0.0262, 0.891], ["Si", 0.3077, 0.3545, 0.79], ["Al", 0.5528, 0.1208, 0.7616], ["N", 0.4626, 0.1439, 0.9081], ["O", 0.832, 0.0064, 0.6986], ["Al", 0.8181, 0.1608, 0.6921], ["N", 0.9482, 0.6615, 0.8109], ["O", 0.4375, 0.4347, 0.8137], ["O", 0.6794, 0.4528, 0.7895], ["O", 0.7156, 0.4442, 0.9157], ["Al", 0.6279, 0.462, 0.9467], ["N", 0.6579, 0.1811, 0.6877], ["N", 0.0803, 0.439, 0.689], ["Si", 0.546, 0.8852, 0.9461], ["Al", 0.659, 0.3334, 0.7072], ["O", 0.7433, 0.2254, 0.7661], ["O", 0.66, 0.8291, 0.7451], ["N", 0.5662, 0.9619, 0.7783], ["Si", 0.6722, 0.174, 0.6506], ["Si", 0.0182, 0.5276, 0.7102], ["Si", 0.029, 0.3501, 0.8265], ["N", 0.599, 0.6854, 0.6861], ["Al", 0.89, 0.2173, 0.8917], ["Al", 0.0024, 0.1179, 0.7879], ["Al", 0.4966, 0.1168, 0.8298], ["Al", 0.7331, 0.8225, 0.7107], ["Si", 0.2528, 0.5522, 0.7528], ["O", 0.7085, 0.1913, 0.8877], ["O", 0.6675, 0.8036, 0.637], ["Si", 0.9928, 0.3498, 0.9478], ["O", 0.529, 0.8736, 0.6971], ["O", 0.9927, 0.3594, 0.9133], ["N", 0.8627, 0.7619, 0.7109], ["Si", 0.2409, 0.9948, 0.6584], ["N", 0.191, 0.1855, 0.803], ["N", 0.8243, 0.0009, 0.8036], ["O", 0.3881, 0.6674, 0.8614], ["Al", 0.6242, 0.297, 0.8936], ["Al", 0.3681, 0.5055, 0.8736], ["Al", 0.1752, 0.2084, 0.8437], ["O", 0.3376, 0.9364, 0.6757], ["Al", 0.6716, 0.6545, 0.6533], ["Al", 0.4962, 0.383, 0.8487], ["N", 0.5121, 0.0019, 0.9618]]}, "structure_after_r2scan": {"lattice_angstrom": [[9.567, 5.524, 0.0], [-9.567, 5.524, 0.0], [0.0, 0.0, 46.806]], "sites_fractional": [["Ga", 0.0022, 0.508, 0.5983], ["Ga", 0.1709, 0.8347, 0.5989], ["Ga", 0.0016, 0.0004, 0.5928], ["Ga", 0.1676, 0.3394, 0.5974], ["Ga", 0.3379, 0.6744, 0.6018], ["Ga", 0.3352, 0.1605, 0.6016], ["Ga", 0.5056, 0.4994, 0.5973], ["Ga", 0.6674, 0.8312, 0.599], ["Ga", 0.5102, 0.998, 0.6026], ["Ga", 0.6661, 0.3312, 0.5977], ["Ga", 0.8342, 0.6661, 0.6012], ["Ga", 0.8381, 0.1729, 0.6036], ["N", 0.1733, 0.6708, 0.585], ["N", 0.3405, 0.999, 0.5865], ["N", 0.1701, 0.1695, 0.5865], ["N", 0.3377, 0.506, 0.5858], ["N", 0.5031, 0.8328, 0.5856], ["N", 0.4975, 0.3272, 0.585], ["N", 0.6729, 0.6684, 0.5847], ["N", 0.8353, 0.0048, 0.5874], ["N", 0.6729, 0.1673, 0.5861], ["N", 0.8311, 0.5004, 0.5853], ["N", 0.0016, 0.8334, 0.5853], ["N", 0.9985, 0.3354, 0.5857], ["Ga", 0.1686, 0.6673, 0.5439], ["Ga", 0.3355, 0.0001, 0.5448], ["Ga", 0.1695, 0.1688, 0.5436], ["Ga", 0.3346, 0.5026, 0.5441], ["Ga", 0.4992, 0.8332, 0.5444], ["Ga", 0.4996, 0.3321, 0.5438], ["Ga", 0.6681, 0.667, 0.5438], ["Ga", 0.8315, 0.0013, 0.544], ["Ga", 0.6672, 0.166, 0.5446], ["Ga", 0.8326, 0.5, 0.5439], ["Ga", 0.9998, 0.831, 0.5433], ["Ga", 0.9983, 0.333, 0.5442], ["N", 0.0, 0.5, 0.5303], ["N", 0.1667, 0.8333, 0.5303], ["N", 0.0, 0.0, 0.5303], ["N", 0.1667, 0.3333, 0.5303], ["N", 0.3333, 0.6667, 0.5303], ["N", 0.3333, 0.1667, 0.5303], ["N", 0.5, 0.5, 0.5303], ["N", 0.6667, 0.8333, 0.5303], ["N", 0.5, 0.0, 0.5303], ["N", 0.6667, 0.3333, 0.5303], ["N", 0.8333, 0.6667, 0.5303], ["N", 0.8333, 0.1667, 0.5303], ["Ga", 0.0, 0.5, 0.4885], ["Ga", 0.1667, 0.8333, 0.4885], ["Ga", 0.0, 0.0, 0.4885], ["Ga", 0.1667, 0.3333, 0.4885], ["Ga", 0.3333, 0.6667, 0.4885], ["Ga", 0.3333, 0.1667, 0.4885], ["Ga", 0.5, 0.5, 0.4885], ["Ga", 0.6667, 0.8333, 0.4885], ["Ga", 0.5, 0.0, 0.4885], ["Ga", 0.6667, 0.3333, 0.4885], ["Ga", 0.8333, 0.6667, 0.4885], ["Ga", 0.8333, 0.1667, 0.4885], ["N", 0.1667, 0.6667, 0.4748], ["N", 0.3333, 1.0, 0.4748], ["N", 0.1667, 0.1667, 0.4748], ["N", 0.3333, 0.5, 0.4748], ["N", 0.5, 0.8333, 0.4748], ["N", 0.5, 0.3333, 0.4748], ["N", 0.6667, 0.6667, 0.4748], ["N", 0.8333, 1.0, 0.4748], ["N", 0.6667, 0.1667, 0.4748], ["N", 0.8333, 0.5, 0.4748], ["N", 0.0, 0.8333, 0.4748], ["N", 1.0, 0.3333, 0.4748], ["Ga", 0.1667, 0.6667, 0.433], ["Ga", 0.3333, 1.0, 0.433], ["Ga", 0.1667, 0.1667, 0.433], ["Ga", 0.3333, 0.5, 0.433], ["Ga", 0.5, 0.8333, 0.433], ["Ga", 0.5, 0.3333, 0.433], ["Ga", 0.6667, 0.6667, 0.433], ["Ga", 0.8333, 1.0, 0.433], ["Ga", 0.6667, 0.1667, 0.433], ["Ga", 0.8333, 0.5, 0.433], ["Ga", 0.0, 0.8333, 0.433], ["Ga", 1.0, 0.3333, 0.433], ["N", 0.0, 0.5, 0.4193], ["N", 0.1667, 0.8333, 0.4193], ["N", 0.0, 0.0, 0.4193], ["N", 0.1667, 0.3333, 0.4193], ["N", 0.3333, 0.6667, 0.4193], ["N", 0.3333, 0.1667, 0.4193], ["N", 0.5, 0.5, 0.4193], ["N", 0.6667, 0.8333, 0.4193], ["N", 0.5, 0.0, 0.4193], ["N", 0.6667, 0.3333, 0.4193], ["N", 0.8333, 0.6667, 0.4193], ["N", 0.8333, 0.1667, 0.4193], ["Ga", 0.0, 0.5, 0.3775], ["Ga", 0.1667, 0.8333, 0.3775], ["Ga", 0.0, 0.0, 0.3775], ["Ga", 0.1667, 0.3333, 0.3775], ["Ga", 0.3333, 0.6667, 0.3775], ["Ga", 0.3333, 0.1667, 0.3775], ["Ga", 0.5, 0.5, 0.3775], ["Ga", 0.6667, 0.8333, 0.3775], ["Ga", 0.5, 0.0, 0.3775], ["Ga", 0.6667, 0.3333, 0.3775], ["Ga", 0.8333, 0.6667, 0.3775], ["Ga", 0.8333, 0.1667, 0.3775], ["N", 0.1667, 0.6667, 0.3638], ["N", 0.3333, 1.0, 0.3638], ["N", 0.1667, 0.1667, 0.3638], ["N", 0.3333, 0.5, 0.3638], ["N", 0.5, 0.8333, 0.3638], ["N", 0.5, 0.3333, 0.3638], ["N", 0.6667, 0.6667, 0.3638], ["N", 0.8333, 1.0, 0.3638], ["N", 0.6667, 0.1667, 0.3638], ["N", 0.8333, 0.5, 0.3638], ["N", 0.0, 0.8333, 0.3638], ["N", 1.0, 0.3333, 0.3638], ["H", 0.3333, 1.0, 0.342], ["H", 0.1667, 0.1667, 0.342], ["H", 0.3333, 0.5, 0.342], ["H", 0.5, 0.8333, 0.342], ["H", 0.6667, 0.6667, 0.342], ["H", 0.6667, 0.1667, 0.342], ["H", 0.8333, 0.5, 0.342], ["H", 0.0, 0.8333, 0.342], ["H", 1.0, 0.3333, 0.342], ["Ga", 0.9903, 0.4975, 0.9996], ["Ga", 0.1688, 0.8335, 0.0058], ["Ga", 0.9921, 0.9937, 0.9978], ["Ga", 0.1594, 0.3369, 0.0011], ["Ga", 0.3478, 0.6729, 0.9953], ["Ga", 0.3258, 0.1575, 0.001], ["Ga", 0.4906, 0.4964, 0.9981], ["Ga", 0.671, 0.8396, 0.9975], ["Ga", 0.503, 0.9978, 0.0017], ["Ga", 0.6575, 0.3259, 0.0011], ["Ga", 0.823, 0.6583, 0.9974], ["Ga", 0.8347, 0.1686, 0.0002], ["N", 0.1708, 0.6655, 0.0111], ["N", 0.3346, 0.9985, 0.016], ["N", 0.1607, 0.1652, 0.0118], ["N", 0.3296, 0.5016, 0.0128], ["N", 0.5041, 0.8328, 0.0144], ["N", 0.4899, 0.3296, 0.014], ["N", 0.6609, 0.6664, 0.012], ["N", 0.8343, 0.0003, 0.0142], ["N", 0.6683, 0.1678, 0.0146], ["N", 0.8235, 0.497, 0.0142], ["N", 0.9962, 0.8277, 0.0123], ["N", 0.9977, 0.3365, 0.0154], ["Ga", 0.1682, 0.6646, 0.0547], ["Ga", 0.3351, 0.001, 0.057], ["Ga", 0.1653, 0.1665, 0.0547], ["Ga", 0.3337, 0.5012, 0.0547], ["Ga", 0.501, 0.8326, 0.0552], ["Ga", 0.4989, 0.3338, 0.0554], ["Ga", 0.6656, 0.6672, 0.0541], ["Ga", 0.8327, 0.9996, 0.0552], ["Ga", 0.6678, 0.1674, 0.0557], ["Ga", 0.8318, 0.4999, 0.0553], ["Ga", 0.9974, 0.8323, 0.0552], ["Ga", 0.9993, 0.3333, 0.0559], ["N", 0.0, 0.5, 0.0692], ["N", 0.1667, 0.8333, 0.0692], ["N", 0.0, 0.0, 0.0692], ["N", 0.1667, 0.3333, 0.0692], ["N", 0.3333, 0.6667, 0.0692], ["N", 0.3333, 0.1667, 0.0692], ["N", 0.5, 0.5, 0.0692], ["N", 0.6667, 0.8333, 0.0692], ["N", 0.5, 0.0, 0.0692], ["N", 0.6667, 0.3333, 0.0692], ["N", 0.8333, 0.6667, 0.0692], ["N", 0.8333, 0.1667, 0.0692], ["Ga", 0.0, 0.5, 0.111], ["Ga", 0.1667, 0.8333, 0.111], ["Ga", 0.0, 0.0, 0.111], ["Ga", 0.1667, 0.3333, 0.111], ["Ga", 0.3333, 0.6667, 0.111], ["Ga", 0.3333, 0.1667, 0.111], ["Ga", 0.5, 0.5, 0.111], ["Ga", 0.6667, 0.8333, 0.111], ["Ga", 0.5, 0.0, 0.111], ["Ga", 0.6667, 0.3333, 0.111], ["Ga", 0.8333, 0.6667, 0.111], ["Ga", 0.8333, 0.1667, 0.111], ["N", 0.1667, 0.6667, 0.1247], ["N", 0.3333, 1.0, 0.1247], ["N", 0.1667, 0.1667, 0.1247], ["N", 0.3333, 0.5, 0.1247], ["N", 0.5, 0.8333, 0.1247], ["N", 0.5, 0.3333, 0.1247], ["N", 0.6667, 0.6667, 0.1247], ["N", 0.8333, 1.0, 0.1247], ["N", 0.6667, 0.1667, 0.1247], ["N", 0.8333, 0.5, 0.1247], ["N", 0.0, 0.8333, 0.1247], ["N", 1.0, 0.3333, 0.1247], ["Ga", 0.1667, 0.6667, 0.1665], ["Ga", 0.3333, 1.0, 0.1665], ["Ga", 0.1667, 0.1667, 0.1665], ["Ga", 0.3333, 0.5, 0.1665], ["Ga", 0.5, 0.8333, 0.1665], ["Ga", 0.5, 0.3333, 0.1665], ["Ga", 0.6667, 0.6667, 0.1665], ["Ga", 0.8333, 1.0, 0.1665], ["Ga", 0.6667, 0.1667, 0.1665], ["Ga", 0.8333, 0.5, 0.1665], ["Ga", 0.0, 0.8333, 0.1665], ["Ga", 1.0, 0.3333, 0.1665], ["N", 0.0, 0.5, 0.1801], ["N", 0.1667, 0.8333, 0.1801], ["N", 0.0, 0.0, 0.1801], ["N", 0.1667, 0.3333, 0.1801], ["N", 0.3333, 0.6667, 0.1801], ["N", 0.3333, 0.1667, 0.1801], ["N", 0.5, 0.5, 0.1801], ["N", 0.6667, 0.8333, 0.1801], ["N", 0.5, 0.0, 0.1801], ["N", 0.6667, 0.3333, 0.1801], ["N", 0.8333, 0.6667, 0.1801], ["N", 0.8333, 0.1667, 0.1801], ["Ga", 0.0, 0.5, 0.222], ["Ga", 0.1667, 0.8333, 0.222], ["Ga", 0.0, 0.0, 0.222], ["Ga", 0.1667, 0.3333, 0.222], ["Ga", 0.3333, 0.6667, 0.222], ["Ga", 0.3333, 0.1667, 0.222], ["Ga", 0.5, 0.5, 0.222], ["Ga", 0.6667, 0.8333, 0.222], ["Ga", 0.5, 0.0, 0.222], ["Ga", 0.6667, 0.3333, 0.222], ["Ga", 0.8333, 0.6667, 0.222], ["Ga", 0.8333, 0.1667, 0.222], ["N", 0.1667, 0.6667, 0.2356], ["N", 0.3333, 1.0, 0.2356], ["N", 0.1667, 0.1667, 0.2356], ["N", 0.3333, 0.5, 0.2356], ["N", 0.5, 0.8333, 0.2356], ["N", 0.5, 0.3333, 0.2356], ["N", 0.6667, 0.6667, 0.2356], ["N", 0.8333, 1.0, 0.2356], ["N", 0.6667, 0.1667, 0.2356], ["N", 0.8333, 0.5, 0.2356], ["N", 0.0, 0.8333, 0.2356], ["N", 1.0, 0.3333, 0.2356], ["H", 0.3333, 1.0, 0.2574], ["H", 0.1667, 0.1667, 0.2574], ["H", 0.3333, 0.5, 0.2574], ["H", 0.5, 0.8333, 0.2574], ["H", 0.6667, 0.6667, 0.2574], ["H", 0.6667, 0.1667, 0.2574], ["H", 0.8333, 0.5, 0.2574], ["H", 0.0, 0.8333, 0.2574], ["H", 1.0, 0.3333, 0.2574], ["N", 0.8948, 0.0688, 0.9091], ["Al", 0.9248, 0.3276, 0.7589], ["Al", 0.0408, 0.7869, 0.8929], ["O", 0.2422, 0.2099, 0.9269], ["Al", 0.1463, 0.0351, 0.9397], ["Al", 0.2775, 0.37, 0.9377], ["Al", 0.4827, 0.5145, 0.7066], ["N", 0.0719, 0.5084, 0.7451], ["N", 0.575, 0.2751, 0.8543], ["O", 0.1686, 0.3849, 0.6356], ["N", 0.8785, 0.1817, 0.9612], ["O", 0.0329, 0.685, 0.9207], ["Al", 0.2607, 0.0608, 0.7966], ["O", 0.6682, 0.1549, 0.8229], ["N", 0.2676, 0.789, 0.8093], ["N", 0.0155, 0.5396, 0.6378], ["Al", 0.4941, 0.0091, 0.6961], ["N", 0.3176, 0.5005, 0.7258], ["Al", 0.6838, 0.724, 0.8804], ["O", 0.1514, 0.9179, 0.7761], ["O", 0.2454, 0.4543, 0.7815], ["Al", 0.7926, 0.7728, 0.9355], ["Al", 0.6753, 0.8456, 0.7861], ["Al", 0.3458, 0.506, 0.6484], ["O", 0.3811, 0.329, 0.7635], ["N", 0.5611, 0.5629, 0.8592], ["Al", 0.0213, 0.3899, 0.6523], ["Al", 0.9766, 0.1111, 0.7238], ["Al", 0.3012, 0.1534, 0.8956], ["Si", 0.987, 0.5935, 0.8413], ["O", 0.1237, 0.2219, 0.7052], ["N", 0.0737, 0.6854, 0.688], ["O", 0.0536, 0.5042, 0.827], ["O", 0.0047, 0.0529, 0.8547], ["N", 0.7859, 0.6232, 0.9574], ["N", 0.5096, 0.7529, 0.8128], ["Al", 0.7502, 0.1175, 0.795], ["O", 0.3298, 0.4181, 0.6797], ["O", 0.2896, 0.069, 0.9637], ["Si", 0.8005, 0.6056, 0.7288], ["O", 0.8984, 0.2217, 0.7264], ["N", 0.8401, 0.6657, 0.6425], ["Al", 0.9734, 0.9802, 0.8904], ["Si", 0.9885, 0.6644, 0.6518], ["N", 0.1391, 0.9806, 0.9014], ["N", 0.3558, 0.7201, 0.7594], ["O", 0.1289, 0.9799, 0.6833], ["N", 0.4323, 0.7106, 0.9576], ["O", 0.5659, 0.2616, 0.7399], ["Al", 0.2425, 0.7486, 0.6625], ["Si", 0.1987, 0.388, 0.7022], ["N", 0.3575, 0.6849, 0.6454], ["O", 0.6249, 0.5268, 0.734], ["Al", 0.1053, 0.7605, 0.7911], ["Al", 0.0336, 0.8258, 0.701], ["Al", 0.8924, 0.5542, 0.937], ["O", 0.1474, 0.3682, 0.9606], ["Si", 0.462, 0.6068, 0.9346], ["Si", 0.4098, 0.8023, 0.7917], ["O", 0.6293, 0.2899, 0.6379], ["Si", 0.866, 0.0397, 0.9447], ["N", 0.707, 0.8916, 0.9557], ["Si", 0.5086, 0.8092, 0.8496], ["Al", 0.462, 0.12, 0.948], ["Al", 0.5555, 0.3841, 0.7615], ["Al", 0.55, 0.6132, 0.8218], ["N", 0.5671, 0.0009, 0.641], ["Al", 0.7558, 0.2867, 0.8496], ["O", 0.5829, 0.2925, 0.9631], ["N", 0.8624, 0.7884, 0.8959], ["N", 0.5045, 0.49, 0.6373], ["O", 0.6156, 0.6829, 0.9179], ["Al", 0.5437, 0.8116, 0.662], ["O", 0.8526, 0.4709, 0.8579], ["O", 0.1701, 0.3638, 0.8407], ["N", 0.6772, 0.8711, 0.8608], ["N", 0.8484, 0.2199, 0.6464], ["Si", 0.2658, 0.8548, 0.8426], ["O", 0.87, 0.6532, 0.7603], ["N", 0.3318, 0.1476, 0.6422], ["Si", 0.7973, 0.6097, 0.7921], ["N", 0.8964, 0.2289, 0.8516], ["N", 0.8368, 0.4804, 0.7141], ["O", 0.2883, 0.0171, 0.8341], ["N", 0.3382, 0.5034, 0.9114], ["N", 0.9491, 0.4627, 0.9613], ["N", 0.1505, 0.8275, 0.6395], ["O", 0.7023, 0.6899, 0.7979], ["Al", 0.5096, 0.8604, 0.7408], ["O", 0.4475, 0.1341, 0.7919], ["Al", 0.4827, 0.3218, 0.6536], ["O", 0.5332, 0.9018, 0.9124], ["N", 0.9664, 0.2686, 0.7936], ["N", 0.4453, 0.9325, 0.8546], ["Al", 0.831, 0.023, 0.8435], ["O", 0.4695, 0.9999, 0.7325], ["O", 0.5426, 0.3741, 0.6886], ["N", 0.3216, 0.2827, 0.8682], ["N", 0.9735, 0.9702, 0.9566], ["N", 0.1093, 0.746, 0.8592], ["O", 0.9901, 0.0483, 0.755], ["N", 0.463, 0.4718, 0.9565], ["Al", 0.5224, 0.0212, 0.891], ["Si", 0.303, 0.3496, 0.7903], ["Al", 0.5508, 0.117, 0.7623], ["N", 0.4568, 0.1376, 0.9084], ["O", 0.8308, 0.0033, 0.6989], ["Al", 0.8185, 0.1585, 0.6927], ["N", 0.9419, 0.6563, 0.8115], ["O", 0.4311, 0.4294, 0.8143], ["O", 0.6738, 0.4485, 0.7898], ["O", 0.7092, 0.4374, 0.9163], ["Al", 0.6201, 0.4563, 0.9468], ["N", 0.6587, 0.1784, 0.688], ["N", 0.0748, 0.4326, 0.6894], ["Si", 0.5425, 0.8817, 0.9464], ["Al", 0.6564, 0.3296, 0.7077], ["O", 0.7409, 0.2216, 0.7667], ["O", 0.6574, 0.8271, 0.7455], ["N", 0.562, 0.9569, 0.7791], ["Si", 0.6708, 0.1709, 0.6509], ["Si", 0.014, 0.5227, 0.7107], ["Si", 0.0246, 0.3457, 0.8275], ["N", 0.5962, 0.6821, 0.6865], ["Al", 0.8847, 0.2122, 0.892], ["Al", 0.9977, 0.113, 0.7885], ["Al", 0.4921, 0.1126, 0.8301], ["Al", 0.7304, 0.8195, 0.7113], ["Si", 0.2487, 0.5481, 0.7531], ["O", 0.7038, 0.187, 0.8883], ["O", 0.6653, 0.8003, 0.6374], ["Si", 0.9875, 0.3458, 0.9479], ["O", 0.5247, 0.8682, 0.6973], ["O", 0.9868, 0.3546, 0.9136], ["N", 0.8599, 0.7588, 0.7114], ["Si", 0.2387, 0.9918, 0.6591], ["N", 0.1864, 0.1817, 0.8038], ["N", 0.8197, 0.9965, 0.8043], ["O", 0.3833, 0.6649, 0.8624], ["Al", 0.6182, 0.2913, 0.8938], ["Al", 0.3595, 0.5005, 0.8735], ["Al", 0.1707, 0.2043, 0.8443], ["O", 0.336, 0.9354, 0.6766], ["Al", 0.6705, 0.6517, 0.6539], ["Al", 0.4899, 0.3774, 0.8492], ["N", 0.509, 0.9984, 0.9623]]}, "definitions": "The barrier for holes is the channel's valence edge less the insulator's, and that for electrons is the insulator's conduction edge less the channel's. By our own rule, the glass's valence edge passes over one filled level for every 20 anions, which in oxides usually puts it 0.2 to 0.7 eV under the highest, and with nitrogen can put it further. Its conduction edge passes over up to as many empty levels that are spread over fewer than ten atoms.", "run_times": ["r²SCAN and HSE06 on the channel's crystal (4 atoms): 11 s on 16 vCPUs (Intel Xeon).", "melt, quench and vibrations of the glass with PET-MAD, 6 runs (130 atoms): 1,244 to 4,023 s each on 4 vCPUs (AMD EPYC, Intel Xeon).", "r²SCAN relaxation of the glass in the DFT code, 6 runs (130 atoms): 96 to 415 s each on 16 vCPUs (AMD EPYC, Intel Xeon).", "levels of the glass in the DFT code, once with HSE06 and twice with dielectric-dependent PBE0, 6 runs (130 atoms): 107 to 414 s each on 16 vCPUs (AMD EPYC, Intel Xeon).", "melt and quench of the insulator on the channel with PET-MAD, 10 runs (314 atoms): 701 to 1,709 s each on 16 vCPUs (AMD EPYC, Intel Xeon).", "r²SCAN relaxation of the stack in the DFT code, 10 runs (404 atoms): 307 to 1,190 s each on 16 vCPUs (AMD EPYC, Intel Xeon)."]}